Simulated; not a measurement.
{"formula": "CaHfO3", "space_group": "P4mm", "property": "piezoelectric response", "method": {"name": "r²SCAN, from the Berry phases and stresses of strained cells, the Born charges and the vibrations at Γ, at 0 K", "program": "dft", "known_error": "In our tests of r²SCAN on three crystals like wurtzite, d₃₃ was 2 to 20% from the measured one, and a soft crystal's coefficients, or those whose electrons' and atoms' parts largely cancel, can be much further off."}, "notes": ["The coefficients are the independent ones of one domain, in Voigt's notation, with x along a and y in the plane of a and b. e is for a held strain, and d for a free crystal. Both change sign in the inverted crystal.", "The values leave out spin–orbit coupling.", "The remaining notes are on the crystal's structure and ground state.", "The gap in r²SCAN is typically 20 to 30% too narrow, by our tests."], "caution": "Some of these results are doubtful; see the notes after them.", "structure": {"cell": {"a": 4.041, "c": 4.233}, "sites": [["Ca", "1a", 0, 0, 0], ["Hf", "1b", 0.5, 0.5, 0.6009], ["O", "1b", 0.5, 0.5, 0.136], ["O", "2c", 0.5, 0, 0.6801]], "relaxed_in": "r²SCAN", "starting_structure": "a guess, made by putting other elements into a known structure and scaling its cell"}, "values": {"largest_longitudinal_e_C_per_m2": 4.93, "largest_longitudinal_d_pC_per_N": null, "largest_shear_d_pC_per_N": null, "size_of_hydrostatic_d_pC_per_N": 10.3, "largest_longitudinal_g_mV_m_per_N": 158, "largest_thickness_coupling_k2_percent": 36.0, "largest_shear_thickness_coupling_k2_percent": 95.2, "largest_clamped_film_e31f_C_per_m2": null, "largest_harvesting_figure_GPa": null, "e_C_per_m2": {"e15": -5.44, "e31": 0.06, "e33": -3.1}, "d_pC_per_N": null, "elastic_constants_GPa": {"C11": 285, "C12": 64.4, "C13": 103, "C33": 181, "C44": 3.1, "C66": 81.5}}, "ground_state": {"method": "r²SCAN", "program": "dft", "energy_above_hull_meV_per_atom": 131, "magnetic_order": "none"}, "notes_on_the_results": {"notes": ["Strain coefficients, for a free crystal, as calculated but too unsure to count: d₁₅ = −1748, d₃₁ = 7.8 and d₃₃ = −26.0 pC/N.", "The longitudinal e is largest in size along any direction 47° from c, at −4.93 C/m². Of that, −0.16 comes from the electrons with the atoms held, and −4.77 from the atoms' shifts, to which the vibration at 76 cm⁻¹ (55% Ca and 43% O, by kinetic energy) gives −3.63.", "A plate's most nearly longitudinal thickness vibration has a coupling k² of up to 36.0%, with the plate's normal along (x, y, z) = (0.39, 0.39, 0.84). Along it, the static permittivity with the cell held is 26.2, and the stiffness against stretching is 158 GPa. A shear thickness vibration's k² is up to 95.2%, with the normal along any direction normal to c. Its motion is along (x, y, z) = (0.00, 0.00, 1.00) if the normal lies along x, with an e of 5.44 C/m² in size and a stiffness at zero field of 3.1 GPa. The static permittivity along that normal is 54.4.", "A clamped film's transverse coefficient e₃₁,f is too unsure to count as a result, since a small error in the forces would change it by more than a quarter.", "The strain coefficients d are too unsure to count one by one, since together they would change by more than a quarter with C₁₁, C₂₂, … C₆₆ each 1 GPa stiffer and the vibrations stiffer by their likely error. Most of that change comes from the vibrations, the lowest of which is at 76 cm⁻¹. So stiffened, the largest longitudinal d would be 138 pC/N and the largest shear coefficient would be 353 pC/N. A plate's largest voltage coefficient g is less sensitive, and is 158 mV m/N in size, with the field along any direction 17° from c. The hydrostatic coefficient, which is the polarisation that an equal pressure on all sides gives, is less sensitive, and is 10.3 pC/N in size. For a field along the polar axis, in whichever sense gives the larger result, the least of the three principal strain coefficients is −7.8 pC/N.", "Those oversensitive figures came out as follows: e₃₁,f 18.63 C/m², e₃₁,f²/ε 113.5 GPa, the largest longitudinal d 674.8 pC/N and the largest shear coefficient 1747.8 pC/N.", "The remaining notes are on the crystal's structure and ground state.", "The crystal's relaxation moved far from the starting structure.", "The crystal lies 131 meV per atom above another structure of this formula, one from the Materials Project in space group Pnma."]}, "run_times": {"this_property": ["r²SCAN DFPT Γ-point phonons, permittivity and Born charges with their ground state (5 atoms, 128 k-points, further k-points of its own for the field's response): 14 s on 4 vCPUs (AMD EPYC).", "r²SCAN single point with Berry-phase polarisation, 5 runs (5 atoms, 6×6×6 k-mesh): 5 to 8 s each on 4 vCPUs, summing to 34 s.", "Together these used 3.2 vCPU-minutes."]}}